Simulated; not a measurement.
{"formula": "V2CrMn", "space_group": "F-43m", "property": "orbital make-up of the electronic states", "method": {"name": "r²SCAN, with Löwdin's projections of the states", "program": "our DFT code", "known_error": "In our tests on 61 crystals, our DFT code and VASP agreed within 0.05 eV on a centre and 1 point on a share nine times in ten, but another choice of orbitals often changes a share by 10 to 60% of itself, and typically moves a centre by 0.1 eV, or by 0.3 for an early metal's d and 0.7 for a metal's p."}, "notes": ["Our DFT code projects the states on free atoms' orbitals, made orthogonal by Löwdin's method, and our own script averages over energy, so counts and shares are approximate.", "A shell's centre is the mean energy of the middle 80% of its filled states, over all its element's atoms, and its marks are the means around their 10% and 90% points. Its count includes its share of the bonds, so a formally empty shell has one too.", "Energies are from the Fermi level, and states are counted down to −12 eV, or −17 for V 3d and Cr 3d. A shell may have gaps between its marks, so its centre is a mean and needn't be a level. Weight in a distant band can pull a mark far out, and the centre too.", "Densities of states are of both spins, and are converged to about 5%, except beside narrow peaks and in dips. Those at the Fermi level are averaged over about 0.1 eV, so beside a steep edge they take in its tail.", "The rest of the states lies in shells that aren't named, such as most elements' outer s, or in no orbital, as between the atoms. Most metals' empty p shells aren't projected on, so their neighbours' counts and shares take in part of that weight.", "The remaining notes are on the crystal's structure and ground state.", "r²SCAN puts the magnetic metals Cr, Fe and Co too low in energy beside many of their compounds, so one that has been made can seem unstable, most of all where that element is among its competing phases.", "r²SCAN can give a metal moments that are too large, or that the real one lacks, and can choose the wrong order."], "values": {"filled_shells": {"V 3d": {"electrons_per_atom": 4.0, "centre_eV": -1.26, "lower_mark_eV": -3.2, "upper_mark_eV": -0.3}, "Cr 3d": {"electrons_per_atom": 5.1, "centre_eV": -1.89, "lower_mark_eV": -3.3, "upper_mark_eV": -0.5}, "Mn 3d": {"electrons_per_atom": 5.7, "centre_eV": -2.36, "lower_mark_eV": -3.4, "upper_mark_eV": -0.7}}, "states_at_the_fermi_level_per_eV_per_atom": 0.73, "mean_states_per_eV_per_atom_in_ranges_from_the_fermi_level": {"−1.5 to 0 eV": 1.56, "−0.3 to 0 eV": 1.24, "0 to 0.3 eV": 0.61, "0 to 1.5 eV": 0.55}, "shares_at_the_fermi_level_percent": {"V 3d": 50, "Cr 3d": 21, "Mn 3d": 10, "the rest": 19}, "states_at_the_fermi_level_per_eV_per_atom_of_its_element": {"V 3d": 0.74, "Cr 3d": 0.61, "Mn 3d": 0.29}}, "structure": {"cell": {"a": 5.917}, "sites": [["V", "4a", 0, 0, 0], ["V", "4c", 0.25, 0.25, 0.25], ["Cr", "4b", 0.5, 0.5, 0.5], ["Mn", "4d", 0.75, 0.75, 0.75]], "relaxed_in": "r²SCAN", "starting_structure": "a calculated one from the Open Quantum Materials Database"}, "ground_state": {"method": "r²SCAN", "program": "our DFT code", "energy_above_hull_meV_per_atom": 82, "magnetic_order": "ferrimagnetic"}, "notes_on_the_results": {"notes": ["Within 1.5 eV of the Fermi level the density of states, per eV and atom and averaged over about 0.1 eV, is highest (2.63) at −0.65 eV. It stays above half of that from −0.97 to −0.18 eV. Within 1.5 eV of the Fermi level it is lowest (0.14) at +0.55 eV.", "The remaining notes are on the crystal's structure and ground state.", "The crystal lies 82 meV per atom above another structure of this formula, one from the Materials Project in space group Fm-3m."]}, "run_times": {"this_property": ["Our DFT code, r²SCAN single point with density of states (4 atoms, 10×10×10 k-mesh, 19×19×19 k-mesh for the density of states, spin-polarised): 1.8 min on 4 vCPUs (Intel Xeon)."]}}